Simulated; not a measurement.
{"formula": "Fr2NaCrCl6", "space_group": "Fm-3m", "property": "altermagnetism and spin splitting", "method": {"name": "r²SCAN+U+rVV10 (U = 1 eV on Cr)", "program": "dft", "known_error": "Its classing of a given order agreed with a second analysis for all 137 antiferromagnets in our tests, so it is as sure as the calculated order and structure."}, "notes": ["The values leave out spin–orbit coupling.", "The remaining notes are on the crystal's structure and ground state.", "Nearly all the compounds of Fr from which the hull is built are copies of like elements' compounds, so a missing competing phase is likelier than usual.", "In our tests on five chlorides and bromides, the gap in r²SCAN with a U was up to 1.5 eV too narrow.", "r²SCAN+U+rVV10 can choose the wrong magnetic order, or give one to a crystal that really has none."], "values": {"is_altermagnet": false, "largest_spin_moment_within_a_sphere_μB": 2.75}, "structure": {"cell": {"a": 10.304}, "sites": [["Fr", "8c", 0.25, 0.25, 0.25], ["Na", "4a", 0, 0, 0], ["Cr", "4b", 0.5, 0.5, 0.5], ["Cl", "24e", 0.2697, 0, 0]], "relaxed_in": "r²SCAN+U+rVV10 (U = 1 eV on Cr)", "starting_structure": "a guess, made by putting other elements into another crystal's structure, with its cell estimated from like compounds, by learned potentials and a fit to DFT's volumes"}, "ground_state": {"method": "r²SCAN+U+rVV10", "program": "dft", "energy_above_hull_meV_per_atom": 0, "magnetic_order": "antiferromagnetic"}, "notes_on_the_results": {"notes": ["In the calculated order, spins are opposed in 2/3 of the Cr–Cr pairs at 7.29 Å and in none at 10.30 Å. The real crystal's pattern can be another.", "It isn't an altermagnet, since a translation takes one spin's atoms to the other's, which makes the two spins' bands the same at every k-point. None of the orders that were searched is one.", "The remaining notes are on the crystal's structure and ground state.", "The spins lie 7.3 Å or more apart and hardly couple, so they would be paramagnetic at all but the lowest temperatures."]}}